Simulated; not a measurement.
{"formula": "Ba4Sn3O10", "space_group": "I4/mmm", "property": "point defect", "of": {"defect": "O vacancy", "site": ["O", "4e", 0, 0, 0.0692]}, "method": {"name": "DD-RSH-CAM supercell at one k-point, with the atoms held where r²SCAN left them after a search in PBEsol, and corrected for its size", "program": "VASP 6.6.1, with our DFT code for the band gap and the permittivities, and pydefect 0.10.1 for the correction", "known_error": "Seven anion vacancies' levels were 0.2 eV from measured ones on average."}, "notes": ["In our tests on nine oxides of Zn, Cd or main-group metals, DD-RSH-CAM's gap was always wider than the measured one, by 0.7 eV on average. So this gap may be too wide, and levels may lie nearer one edge or both than is given.", "The remaining notes are on the crystal's structure and ground state.", "The gap of an oxide of Zn, Cd, In or tetravalent Sn in r²SCAN is often half the real one."], "caution": "Some of these results are doubtful; see the notes after them.", "values": {"host_band_gap_eV": 4.41, "stable_charges": null, "transition_levels": [{"charges": "+2/0", "above_valence_band_eV": null, "below_conduction_band_eV": null}]}, "structure": {"cell": {"a": 4.143, "c": 29.83}, "sites": [["Ba", "4e", 0, 0, 0.2969], ["Ba", "4e", 0, 0, 0.4313], ["Sn", "2a", 0, 0, 0], ["Sn", "4e", 0, 0, 0.1387], ["O", "4c", 0, 0.5, 0], ["O", "4e", 0, 0, 0.0692], ["O", "4e", 0, 0, 0.2078], ["O", "8g", 0, 0.5, 0.1379]], "relaxed_in": "r²SCAN", "starting_structure": "a calculated one from the Alexandria database"}, "ground_state": {"method": "r²SCAN", "program": "our DFT code", "energy_above_hull_meV_per_atom": 0, "magnetic_order": "none"}, "notes_on_the_results": {"notes": ["Charges from +2 to 0 were calculated, in a supercell of 85 atoms whose images lie 9.3 Å apart. There, at one mean-value k-point, away from Γ, VASP relaxed nine defect structures with PBEsol, and then, with r²SCAN, the best at each charge that the defect held. A relaxation stops, often at its first step in the second functional, once it is predicted to gain under 4 meV more in the first or 8 meV in the second, and that gain is counted. One that runs out of steps may have up to 50 meV left. The size correction (after Kumagai and Oba) uses a static permittivity of 14.9 to 18.6 by axis. Of three sites it is on the one that is lowest at a charge of +2, by 0.16 and 0.17 eV in PBEsol. Its other charges were started only there, and on another site its levels may differ. Of the four sites that O has, only three were calculated.", "VASP then ran DD-RSH-CAM on two of the defect's structures and on the perfect cell, with the atoms held. Those are the states that were stable in r²SCAN or might become so, and the hybrid hasn't tested any other charge. The valence-band top is the perfect cell's highest level, moved by r²SCAN's step from its k-point to the true top, and the gap of 4.4 eV is DD-RSH-CAM's by our DFT code. These values leave out spin–orbit coupling, which hardly changes the ground state's gap. DD-RSH-CAM's share of exact exchange falls from 100% at short range to 24% at long range, which is the inverse of the crystal's electronic permittivity, and is half way between at 0.3 Å.", "As the Fermi level rises through the gap, the defect's charge seems to go from +2 to 0. (+2/0) isn't settled: at a charge of +1, the search for a trapped electron found only one that has at most a quarter of its orbital on any one atom, and whose depth this method can't give. Such a carrier can still be a small polaron that one atom shares with its neighbours. By r²SCAN or r²SCAN+rVV10, with the self-interaction taken out, most that we examined had over two thirds of their orbital on seven atoms. Whatever that state's energy, the charges +2 and 0 cross 3.54 eV above the valence-band top and 0.87 eV below the conduction-band bottom. The charge of 0 may not be stable at all, since the state at a charge of +1 may lie lower. No negative state was found to be stable in the gap.", "Counting from the valence-band top, the study from r²SCAN's energies, in HSE06's gap of 3.1 eV, has (+2/0) unsettled at 2.59 eV. Not all of that study's levels are settled.", "At a charge of +2, its 2 nearest Sn (at first 2.07 Å away) move about 0.2 Å outwards. At a charge of 0, its 2 nearest Sn (at first 2.07 Å away) move about 0.1 Å inwards.", "No run was made at a negative charge, since the search stops where PBEsol shows no level of the defect's own for more electrons, so such a state isn't ruled out."]}, "run_times": {"this_property": ["Our DFT code, r²SCAN DFPT permittivity and Born charges with their ground state (17 atoms, 81 k-points, further k-points of its own for the field's response): 18 s on 16 vCPUs (AMD EPYC).", "Our DFT code, RPA@r²SCAN dielectric matrix at one q-point with its ground state (17 atoms, 9 k-points, 1,068 empty bands, 150 eV screening cutoff): 47 s on 16 vCPUs (AMD EPYC).", "Our DFT code, DD-RSH-CAM single point (17 atoms, 49 k-points): 71 s on 16 vCPUs (AMD EPYC).", "Our DFT code, DD-RSH-CAM's screened stand-in single point with band energies (17 atoms, 49 k-points, bands at 2 k-points): 2.1 min on 16 vCPUs (AMD EPYC).", "Our DFT code, r²SCAN single point (17 atoms, 49 k-points): 8 s on 4 vCPUs (AMD EPYC).", "Our DFT code, HSE06 single point with band energies (17 atoms, 49 k-points, bands at 2 k-points): 71 s on 16 vCPUs (AMD EPYC).", "Our DFT code, r²SCAN single point with band energies (17 atoms, 81 k-points, bands at 4 k-points): 13 s on 4 vCPUs (AMD EPYC).", "Our DFT code, r²SCAN DFPT Γ-point phonons, permittivity and Born charges with their ground state (17 atoms, 81 k-points, further k-points of its own for the field's response): 46 s on 16 vCPUs (AMD EPYC).", "pydefect, finite-size charge corrections, 15 runs: 2 to 7 s each on 4 vCPUs, summing to 51 s.", "Its runs, timed or not, include those on the perfect crystal, and the semilocal search for the defect's structures."]}}